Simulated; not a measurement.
{"material": "amorphous Ge₆S₅₀Te₄₄", "nominal_atomic_percent": {"Ge": 6.0, "S": 50.0, "Te": 44.0}, "how_its_cells_were_made": "A learned potential (a NEP) cooled 6 melts of about 100 atoms (starting temperature 1200 K) at 0.7 K/ps, under 0.3 GPa, and another, PET-MAD, annealed them. VASP, in r²SCAN+rVV10 without spin, then relaxed each glass's atoms and volume at 0 K. The melts were cooled under a load, which was chosen to bring six trial glasses near their measured densities. So fast a quench leaves more disorder than a real glass has, and the composition may really crystallise or unmix.", "cell": "Number 2 of 6. One cell's values scatter about the glass's.", "atoms_in_the_cell": {"Ge": 6, "S": 50, "Te": 44}, "structure": {"method": "A learned potential's quench, last relaxed in r²SCAN+rVV10 by our DFT code.", "cubic_cell_side_angstrom": 14.459, "positions_angstrom": {"Ge": [[6.14, 0.74, 6.81], [8.92, 6.7, 3.55], [7.75, 9.49, 5.34], [6.35, 3.7, 6.25], [3.21, 13.8, 7.81], [9.62, 4.07, 5.8]], "S": [[8.11, 4.53, 7.37], [7.04, 1.85, 5.09], [2.18, 0.84, 3.34], [14.2, 0.82, 12.78], [10.98, 7.02, 2.72], [11.25, 5.06, 9.79], [11.56, 5.04, 6.19], [8.65, 4.49, 3.81], [7.94, 10.86, 3.59], [8.61, 9.54, 8.61], [2.38, 11.78, 7.18], [5.24, 2.5, 7.83], [5.46, 11.95, 0.65], [0.95, 6.58, 7.2], [12.13, 0.07, 0.9], [4.66, 10.11, 4.31], [3.48, 6.58, 12.68], [13.63, 10.89, 5.48], [10.38, 0.97, 9.94], [8.36, 10.83, 7.0], [14.31, 8.04, 8.11], [4.73, 13.69, 6.09], [8.98, 2.2, 10.66], [0.39, 2.23, 11.55], [7.69, 2.89, 14.0], [5.42, 8.62, 10.46], [11.02, 13.1, 7.18], [5.57, 5.3, 9.61], [0.98, 11.77, 12.57], [8.38, 14.17, 1.19], [14.19, 7.75, 3.82], [11.2, 5.04, 11.85], [4.07, 13.98, 9.78], [10.58, 6.98, 9.31], [5.05, 5.05, 5.23], [7.27, 9.41, 13.39], [10.51, 11.37, 14.0], [12.97, 6.0, 12.4], [8.93, 4.48, 0.08], [5.65, 8.72, 5.42], [11.94, 8.23, 10.17], [0.87, 11.45, 8.55], [9.08, 7.71, 5.56], [10.18, 1.91, 5.83], [7.63, 14.37, 8.28], [7.44, 7.54, 2.14], [13.57, 2.35, 9.93], [13.83, 5.39, 1.28], [1.61, 0.8, 7.26], [11.54, 11.57, 8.44]], "Te": [[0.64, 8.22, 14.38], [14.45, 4.44, 13.6], [10.68, 9.08, 1.29], [1.88, 10.75, 2.45], [1.18, 9.35, 9.7], [9.05, 8.01, 12.9], [7.35, 13.57, 12.35], [12.33, 8.93, 4.96], [14.42, 4.47, 8.65], [14.24, 3.33, 2.53], [3.91, 13.9, 2.47], [4.47, 12.77, 13.08], [3.05, 8.9, 13.22], [2.4, 3.22, 8.01], [13.31, 14.1, 7.0], [3.42, 6.02, 8.67], [1.74, 8.77, 4.58], [1.77, 6.02, 11.02], [6.75, 1.06, 10.19], [7.99, 11.44, 10.4], [10.75, 3.62, 1.39], [5.65, 1.4, 1.3], [8.08, 11.68, 0.16], [13.26, 0.3, 4.35], [3.62, 2.87, 4.1], [6.56, 4.18, 12.11], [10.3, 0.05, 2.48], [4.39, 9.27, 1.86], [11.98, 2.1, 13.83], [12.46, 2.65, 6.48], [5.31, 10.91, 9.79], [10.41, 11.03, 3.39], [1.22, 4.06, 4.77], [3.53, 6.77, 2.68], [4.14, 2.91, 12.34], [5.87, 5.75, 1.42], [3.72, 3.27, 0.65], [10.67, 13.71, 11.73], [6.93, 7.35, 9.0], [12.76, 12.6, 10.28], [2.09, 13.0, 0.26], [13.62, 11.99, 3.3], [10.78, 9.92, 11.77], [13.75, 10.6, 13.7]]}}, "density": {"method": "The volume that VASP's r²SCAN+rVV10 gave after the learned potential's quench.", "known_error": "It was about 4% under the measured density in 32 chalcogenide glasses and films.", "g_per_cm3": 4.2}, "thermal_conductivity": {"method": "Calculated by the harmonic theory of Allen and Feldman, in r²SCAN+rVV10 without spin, by our plane-wave PAW DFT code. That relaxed the cell's atoms again at its volume, to 0.003 eV/Å, and found its force constants by perturbation theory, at 300 eV and Γ. They were interpolated to 4×4×4 wavevectors. The long-ranged forces of the Born charges are left out in this cell, where the filled and empty levels at that k-point, which may be a defect's, lie within 0.5 eV, and the levels there are smeared by 0.05 eV. A mode's diffusivity sums its couplings to the others by the heat flux, and we gave that sum's delta function a Gaussian's standard deviation of 0.39 meV, which is four spacings of the lower half of the modes. The modes have Bose–Einstein statistics, and the structure is frozen at every temperature. Anharmonicity, the long free paths of sound waves, any electrons' heat and a film's interfaces are left out.", "known_error": "It usually reads low, and it failed its check on changes. For about 35 chalcogenide glasses and films at room temperature, it gave a median of about 0.75 of the measured value, and 0.6 to 1.15 for eight in ten. Most bulk selenides read about 0.7, as did Ge₂Sb₂Te₅, the best-measured film, while one laboratory's films and two Te-rich glasses mostly read high. It followed the changes among bulk Ge–Ga–Se glasses, but among like tellurides it did worse than assuming none. Other temperatures are unchecked, and many such glasses soften or crystallise below 600 K.", "at_300_k_w_per_m_k": 0.154, "along_x_y_and_z_at_300_k_w_per_m_k": [0.169, 0.154, 0.138], "by_temperature_w_per_m_k": {"100 K": 0.141, "150 K": 0.148, "200 K": 0.151, "250 K": 0.153, "300 K": 0.154, "400 K": 0.155, "500 K": 0.155, "600 K": 0.155}}, "run_times": ["r²SCAN+rVV10 relaxation, perturbation theory and Allen–Feldman sums in our DFT code (100 atoms): 744 s on 16 vCPUs (AMD EPYC)."]}